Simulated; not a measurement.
{"formula": "Ba2SmMoO6", "space_group": "P-1", "property": "altermagnetism and spin splitting", "method": {"name": "r²SCAN+U (U = 2.7 eV on Mo)", "program": "our DFT code", "known_error": "Its classing of a given order agreed with a second analysis for all 137 antiferromagnets in our tests, so it is as sure as the calculated order and structure."}, "notes": ["In the calculated order, spins are opposed in all of the Mo–Mo pairs at 5.97 Å and in none at 6.00 Å. The real crystal's pattern can be another.", "The class leaves out the moments of the 4f electrons that are held in the core, and so holds only while those have no order of their own.", "The remaining notes are on the crystal's structure and ground state.", "Sm is calculated as trivalent, with its 4f electrons held in the core, so their moment and levels are left out. Its PAW file is pslibrary's, regenerated with an added f projector that was set by agreement with VASP.", "Sm's empty 4f level may really lie below the conduction band, and narrow the gap.", "The gap in r²SCAN+U may be too narrow, but a U on Mo or W can also open a gap in a crystal that is really a metal.", "r²SCAN+U can choose the wrong magnetic order, or give one to a crystal that really has none.", "A U can give moments to a compound with one d electron that really has none, as it does the metal SrVO₃, and VO₂, whose ions really pair.", "With a U, an order of the d orbitals can distort a crystal far more than it really does."], "structure": {"cell": {"a": 5.965, "b": 5.979, "c": 6.001, "alpha": 119.13, "beta": 119.22, "gamma": 91.1}, "sites": [["Ba", "2i", 0.2486, 0.746, 0.496], ["Sm", "1a", 0, 0, 0], ["Mo", "1e", 0.5, 0.5, 0], ["O", "2i", 0.23, 0.6976, 0.0008], ["O", "2i", 0.2737, 0.2768, 0.5314], ["O", "2i", 0.3019, 0.2303, 0.9835]], "relaxed_in": "r²SCAN+U (U = 2.7 eV on Mo)", "starting_structure": "a measured one from the Crystallography Open Database"}, "values": {"is_altermagnet_without_4f_moments": false, "largest_spin_moment_within_a_sphere_without_4f_moments_μB": 0.52}, "ground_state": {"method": "r²SCAN+U", "program": "our DFT code", "energy_above_hull_meV_per_atom": 0, "magnetic_order_without_4f_moments": "antiferromagnetic"}, "notes_on_the_results": {"notes": ["It isn't an altermagnet, since a translation takes one spin's atoms to the other's, which makes the two spins' bands the same at every k-point. None of the orders that were searched is one.", "The remaining notes are on the crystal's structure and ground state.", "The crystal's relaxation began in space group Fm-3m with 10 atoms in the primitive cell, and didn't keep that symmetry."]}}